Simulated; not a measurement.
{"formula": "YInBr6", "space_group": "C2", "property": "effective masses", "method": {"name": "r²SCAN+rVV10 without spin–orbit coupling or phonons, as the bare bands' conductivity masses, averaged over each edge's carriers at 300 K", "program": "The DFT code and BoltzTraP2 26.3.1", "known_error": "In our tests against HSE06 with spin–orbit coupling, r²SCAN's mean masses were 8% off for the electrons of 12 semiconductors and 13% off for the holes of nine, which were mostly too light."}, "notes": ["The layers lie in the ab plane.", "A carrier's mass is the harmonic mean over directions.", "The distance to the next band is the least at one k-point, among the states within 0.1 eV of the edge.", "Spin–orbit coupling on its heavy atoms can change the masses markedly.", "Coordinates of k are in the reciprocal axes of the conventional cell.", "The remaining notes are on the crystal's structure and ground state.", "The gap of a halide in r²SCAN+rVV10 is typically 25 to 35% too narrow, by our tests."], "caution": "Some of these results are doubtful; see the notes after them.", "structure": {"cell": {"a": 6.889, "b": 11.922, "c": 6.739, "beta": 109.65}, "sites": [["Y", "2a", 0, 0, 0], ["In", "2a", 0, 0.3325, 0], ["Br", "4c", 0.2333, 0.1719, 0.2513], ["Br", "4c", 0.2379, 0.3358, 0.7553], ["Br", "4c", 0.2546, 0.9903, 0.7525]], "relaxed_in": "r²SCAN+rVV10", "starting_structure": "a calculated one from the Open Quantum Materials Database"}, "values": {"electron_mass_mₑ": 0.96, "electron_masses_by_direction_mₑ": {"at 18° from the normal to the bc plane": 0.7, "along b": 0.83, "at 18° from c": 2.0}, "electron_mass_within_layers_mₑ": 0.88, "electron_density_of_states_mass_mₑ": 0.91, "effective_density_of_conduction_states_at_300_K_per_cm3": 2.2e+19, "conduction_bottom_at": "Γ", "distance_to_the_next_conduction_band_eV": 1.73, "hole_mass_mₑ": 2.1, "hole_masses_by_direction_mₑ": {"at 8° from [101]": 0.98, "at 7° from [10−1]": 4.2, "along b": 6.5}, "hole_mass_within_layers_mₑ": 3.5, "hole_density_of_states_mass_mₑ": 2.8, "effective_density_of_valence_states_at_300_K_per_cm3": 1.2e+20, "valence_top_at": "zone-boundary point k = (0, 1, 0)", "distance_to_the_next_valence_band_eV": 0.08}, "ground_state": {"method": "r²SCAN+rVV10", "program": "dft", "energy_above_hull_meV_per_atom": 12, "magnetic_order": "none"}, "notes_on_the_results": {"notes": ["With spin–orbit coupling the valence top is at Γ, so the holes' masses may differ from these."]}, "run_times": {"this_property": ["r²SCAN+rVV10 single point with band energies, 5 runs (8 atoms, 36 k-points): from 4 s (bands at 68 k-points) to 23 s (bands at 266 k-points) on 16 vCPUs, summing to 52 s.", "BoltzTraP2, band interpolation and Boltzmann transport (8 atoms, 6 bands, 588 irreducible k-points): 7 s on 4 vCPUs (Intel Xeon).", "Together these used 14 vCPU-minutes."]}}